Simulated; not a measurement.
{"formula": "Zr3NiPd3As4", "space_group": "Pm", "property": "plasma frequency and Fermi velocity", "method": {"name": "r²SCAN", "program": "The DFT code and BoltzTraP2 26.3.1", "known_error": "In our tests on 28 metals, its plasma frequencies missed the measured ones by 13% in the median and were mostly too high, most of all in the magnets Fe and FeSn, at 1.7 and 2.6 times the measured."}, "notes": ["BoltzTraP2 interpolated the bands from 770 irreducible k-points. The sums over the Fermi surface are at 300 K, without spin–orbit coupling. The plasma frequency is Drude's, unscreened. All electrons are taken to have one mean free path λ, which isn't calculated. Correlations that make electrons heavier are left out."], "caution": "Some of these results are doubtful; see the notes after them.", "structure": {"cell": {"a": 6.625, "b": 3.903, "c": 7.525, "beta": 90.45}, "sites": [["Zr", "1a", 0, 0, 0], ["Zr", "1a", 0.4889, 0, 0.8611], ["Zr", "1b", 0.5585, 0.5, 0.4804], ["Ni", "1a", 0.4026, 0, 0.2297], ["Pd", "1a", 0.8914, 0, 0.6127], ["Pd", "1b", 0.1856, 0.5, 0.7389], ["Pd", "1b", 0.6576, 0.5, 0.1131], ["As", "1a", 0.2785, 0, 0.532], ["As", "1a", 0.7909, 0, 0.2973], ["As", "1b", 0.2706, 0.5, 0.0825], ["As", "1b", 0.7802, 0.5, 0.7991]], "relaxed_in": "r²SCAN", "starting_structure": "a calculated one from the Open Quantum Materials Database"}, "values": {"plasma_frequency_eV": 0.97, "rms_fermi_velocity_1e5_m_per_s": 2.15, "resistivity_times_mean_free_path_1e-16_ohm_m2": 121, "lowest_plasma_frequency_eV": 0.69, "highest_plasma_frequency_eV": 1.16, "resistivity_times_mean_free_path_along_best_axis_1e-16_ohm_m2": 81.0, "resistivity_times_mean_free_path_along_worst_axis_1e-16_ohm_m2": 221}, "ground_state": {"method": "r²SCAN", "program": "dft", "energy_above_hull_meV_per_atom": 19, "magnetic_order": "none"}, "notes_on_the_results": {"notes": ["The plasma frequency is 1.16 eV along b, 1.02 at 13° from [10−1] and 0.69 at 21° from [101], with a root mean square of 0.97. On their own k-mesh, these sums have 0.14 states per eV and atom at the Fermi level.", "The resistivity times λ is 81.0 × 10⁻¹⁶ Ω m² along b, 127 at 12° from [10−1] and 221 at 19° from [101], with a harmonic mean of 121.", "In this method it has few carriers, whose number rests on a slight overlap of the bands, so these figures are only rough."]}, "run_times": {"this_property": ["r²SCAN single point with band energies, 5 runs (11 atoms, 216 k-points): from 25 s (bands at 105 k-points) to 58 s (bands at 770 k-points) on 16 vCPUs (AMD EPYC), summing to 2.9 min.", "BoltzTraP2, band interpolation and Boltzmann transport, 3 runs (11 atoms, 4 bands): from 3 s (105 irreducible k-points) to 4 s (770 irreducible k-points) on 4 vCPUs, summing to 11 s.", "Together these used 47 vCPU-minutes."]}}